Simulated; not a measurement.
{"material": "amorphous Zr₀.₉Dy₀.₁O₁.₉₅ on GaN", "family": "amorphous insulators on GaN and silicon carbide", "design": {"channel": "GaN", "host": "Zr", "guest": "Dy", "share": 0.1, "nitrogen": 0}, "what": "one periodic stack of amorphous Zr₀.₉Dy₀.₁O₁.₉₅ and GaN(0001), with two interfaces", "formula": "Dy4Ga120Zr32H18N120O79", "method": "Quenched from the melt with the learned potential PET-MAD, and partly relaxed in r²SCAN (our DFT code) with the channel's inner planes held. The barriers use this stack's line-up, HSE06 edges for the channel, and dielectric-dependent PBE0 edges for the vibrating glass. The channel is two mirrored halves, whose backs are capped with hydrogen and face each other across a gap.", "check_against_measurements": {"summary": "Barriers for holes were compared with 18 photoemission values from three groups, mostly of simple oxides on GaN. A change of insulator within one group's values was 0.63 eV off, against 1.03 eV for predicting no change, but among the metal oxides alone it was hardly better than predicting no change. Barriers for electrons failed the same check (1.6 eV off, no better than no change), and oxynitrides, the interface's own dipole and the other properties are unchecked.", "properties": {"barrier for holes": {"bar": "missed, with an error in a change of 0.63 eV, where 0.5 was allowed and predicting no change gives 1.03", "least_change_taken_as_resolved": "0.65 eV"}}, "failed": {"barrier for electrons": "an error in a change of 1.63 eV, against a bar of 0.50 and 1.60 for predicting no change"}}, "known_limit": "Against 12 measured cases on GaN and SiC, ten of this method's conduction edges were within about 0.8 eV, as often high as low. MgO's was about 3 eV too low, and that of an oxide of Al and Ti 1.5 eV too high. So a change in the barrier for electrons between insulators was no better than predicting none. Where our DFT code holds a lanthanide's 4f shell in the core, it uses pslibrary's PAW files with an added f projector. That projector was set by agreement with VASP, so a repeat in VASP isn't wholly independent.", "caveats": ["The learned potential treated Dy as Y. DFT has Dy with its 4f shell in the core, so the edges leave out any 4f levels.", "By our own rule, a cell is partly crystallised if its cations' strongest Bragg peak is over half a perfect crystal's. Glassy ones have 0.15 to 0.4 of it, and some lie between.", "The hybrid's gaps of these glasses can miss those of real films by about 2 eV either way. Silica's is 9.9 eV against a measured 8.9 (Afanas'ev and Stesmans, 2000), and MgO's barriers on GaN are 2.3 eV for holes and 0.1 for electrons, against a measured 1.2 and 2.8 (Supardan and colleagues, 2019)."], "against_photoemission": "This very pair wasn't compared. In the check's ZrO₂ on GaN, the insulator's conduction edge over the channel's valence edge is 0.32 eV below one group's measured value, and the barrier for holes is 0.75 eV above one group's measured value. This design may miss by another amount.", "quench_ps": 13.8, "partly_crystallised": false, "strongest_bragg_peak_of_the_cations": 0.408, "barriers_ev": {"electrons": 1.11, "holes": 1.234}, "r2scan_gap_at_one_k_point_ev": 2.39, "largest_force_left_ev_angstrom": 0.068, "structure_from_learned_potential": {"lattice_angstrom": [[9.567, 5.524, 0.0], [-9.567, 5.524, 0.0], [0.0, 0.0, 44.642]], "sites_fractional": [["Ga", 0.9964, 0.495, 0.6298], ["Ga", 0.1637, 0.8276, 0.6288], ["Ga", 0.9959, 0.9902, 0.6264], ["Ga", 0.1652, 0.3279, 0.6261], ["Ga", 0.3321, 0.6617, 0.6282], ["Ga", 0.3329, 0.1617, 0.6283], ["Ga", 0.4934, 0.4932, 0.6277], ["Ga", 0.6639, 0.8294, 0.6305], ["Ga", 0.5, 0.9965, 0.6293], ["Ga", 0.6661, 0.3324, 0.6284], ["Ga", 0.8299, 0.6608, 0.6283], ["Ga", 0.8352, 0.1628, 0.6277], ["N", 0.1639, 0.661, 0.6148], ["N", 0.3324, 0.9936, 0.6146], ["N", 0.1649, 0.1595, 0.6138], ["N", 0.3299, 0.4956, 0.613], ["N", 0.4995, 0.83, 0.6147], ["N", 0.4986, 0.3299, 0.6137], ["N", 0.6632, 0.6635, 0.6149], ["N", 0.8291, 0.9929, 0.6138], ["N", 0.6668, 0.164, 0.615], ["N", 0.832, 0.4971, 0.6139], ["N", 0.9975, 0.825, 0.6134], ["N", 0.9985, 0.3304, 0.6139], ["Ga", 0.166, 0.6657, 0.5709], ["Ga", 0.3333, 0.9989, 0.5707], ["Ga", 0.1669, 0.1657, 0.5701], ["Ga", 0.3332, 0.4999, 0.5698], ["Ga", 0.5004, 0.833, 0.5708], ["Ga", 0.5, 0.3331, 0.5703], ["Ga", 0.6665, 0.6669, 0.5709], ["Ga", 0.8321, 0.9986, 0.5702], ["Ga", 0.6665, 0.1663, 0.5708], ["Ga", 0.8334, 0.4998, 0.5705], ["Ga", 0.9998, 0.8318, 0.5701], ["Ga", 0.9996, 0.3335, 0.5702], ["N", 0.0, 0.5, 0.556], ["N", 0.1667, 0.8333, 0.556], ["N", 0.0, 0.0, 0.556], ["N", 0.1667, 0.3333, 0.556], ["N", 0.3333, 0.6667, 0.556], ["N", 0.3333, 0.1667, 0.556], ["N", 0.5, 0.5, 0.556], ["N", 0.6667, 0.8333, 0.556], ["N", 0.5, 0.0, 0.556], ["N", 0.6667, 0.3333, 0.556], ["N", 0.8333, 0.6667, 0.556], ["N", 0.8333, 0.1667, 0.556], ["Ga", 0.0, 0.5, 0.5121], ["Ga", 0.1667, 0.8333, 0.5121], ["Ga", 0.0, 0.0, 0.5121], ["Ga", 0.1667, 0.3333, 0.5121], ["Ga", 0.3333, 0.6667, 0.5121], ["Ga", 0.3333, 0.1667, 0.5121], ["Ga", 0.5, 0.5, 0.5121], ["Ga", 0.6667, 0.8333, 0.5121], ["Ga", 0.5, 0.0, 0.5121], ["Ga", 0.6667, 0.3333, 0.5121], ["Ga", 0.8333, 0.6667, 0.5121], ["Ga", 0.8333, 0.1667, 0.5121], ["N", 0.1667, 0.6667, 0.4978], ["N", 0.3333, 1.0, 0.4978], ["N", 0.1667, 0.1667, 0.4978], ["N", 0.3333, 0.5, 0.4978], ["N", 0.5, 0.8333, 0.4978], ["N", 0.5, 0.3333, 0.4978], ["N", 0.6667, 0.6667, 0.4978], ["N", 0.8333, 1.0, 0.4978], ["N", 0.6667, 0.1667, 0.4978], ["N", 0.8333, 0.5, 0.4978], ["N", 0.0, 0.8333, 0.4978], ["N", 1.0, 0.3333, 0.4978], ["Ga", 0.1667, 0.6667, 0.454], ["Ga", 0.3333, 1.0, 0.454], ["Ga", 0.1667, 0.1667, 0.454], ["Ga", 0.3333, 0.5, 0.454], ["Ga", 0.5, 0.8333, 0.454], ["Ga", 0.5, 0.3333, 0.454], ["Ga", 0.6667, 0.6667, 0.454], ["Ga", 0.8333, 1.0, 0.454], ["Ga", 0.6667, 0.1667, 0.454], ["Ga", 0.8333, 0.5, 0.454], ["Ga", 0.0, 0.8333, 0.454], ["Ga", 1.0, 0.3333, 0.454], ["N", 0.0, 0.5, 0.4396], ["N", 0.1667, 0.8333, 0.4396], ["N", 0.0, 0.0, 0.4396], ["N", 0.1667, 0.3333, 0.4396], ["N", 0.3333, 0.6667, 0.4396], ["N", 0.3333, 0.1667, 0.4396], ["N", 0.5, 0.5, 0.4396], ["N", 0.6667, 0.8333, 0.4396], ["N", 0.5, 0.0, 0.4396], ["N", 0.6667, 0.3333, 0.4396], ["N", 0.8333, 0.6667, 0.4396], ["N", 0.8333, 0.1667, 0.4396], ["Ga", 0.0, 0.5, 0.3958], ["Ga", 0.1667, 0.8333, 0.3958], ["Ga", 0.0, 0.0, 0.3958], ["Ga", 0.1667, 0.3333, 0.3958], ["Ga", 0.3333, 0.6667, 0.3958], ["Ga", 0.3333, 0.1667, 0.3958], ["Ga", 0.5, 0.5, 0.3958], ["Ga", 0.6667, 0.8333, 0.3958], ["Ga", 0.5, 0.0, 0.3958], ["Ga", 0.6667, 0.3333, 0.3958], ["Ga", 0.8333, 0.6667, 0.3958], ["Ga", 0.8333, 0.1667, 0.3958], ["N", 0.1667, 0.6667, 0.3814], ["N", 0.3333, 1.0, 0.3814], ["N", 0.1667, 0.1667, 0.3814], ["N", 0.3333, 0.5, 0.3814], ["N", 0.5, 0.8333, 0.3814], ["N", 0.5, 0.3333, 0.3814], ["N", 0.6667, 0.6667, 0.3814], ["N", 0.8333, 1.0, 0.3814], ["N", 0.6667, 0.1667, 0.3814], ["N", 0.8333, 0.5, 0.3814], ["N", 0.0, 0.8333, 0.3814], ["N", 1.0, 0.3333, 0.3814], ["H", 0.3333, 1.0, 0.3586], ["H", 0.1667, 0.1667, 0.3586], ["H", 0.3333, 0.5, 0.3586], ["H", 0.5, 0.8333, 0.3586], ["H", 0.6667, 0.6667, 0.3586], ["H", 0.6667, 0.1667, 0.3586], ["H", 0.8333, 0.5, 0.3586], ["H", 0.0, 0.8333, 0.3586], ["H", 1.0, 0.3333, 0.3586], ["Ga", 0.0035, 0.5037, 0.0005], ["Ga", 0.1706, 0.8388, 0.9995], ["Ga", 0.0025, 0.0028, 0.0015], ["Ga", 0.1711, 0.3398, 0.999], ["Ga", 0.3369, 0.6727, 0.9989], ["Ga", 0.3381, 0.1765, 0.9971], ["Ga", 0.5058, 0.5076, 0.0011], ["Ga", 0.6694, 0.8384, 0.0013], ["Ga", 0.5052, 0.0058, 0.0018], ["Ga", 0.672, 0.3383, 0.0002], ["Ga", 0.8405, 0.6741, 0.0001], ["Ga", 0.838, 0.1709, 0.002], ["N", 0.1699, 0.6719, 0.014], ["N", 0.3368, 0.0085, 0.0132], ["N", 0.1706, 0.1725, 0.0135], ["N", 0.3366, 0.5057, 0.0139], ["N", 0.5008, 0.8367, 0.0149], ["N", 0.5055, 0.3387, 0.0138], ["N", 0.6741, 0.6726, 0.0147], ["N", 0.8364, 0.0035, 0.0153], ["N", 0.6714, 0.1729, 0.0152], ["N", 0.8369, 0.5052, 0.0141], ["N", 0.005, 0.8378, 0.015], ["N", 0.0048, 0.3384, 0.0148], ["Ga", 0.1675, 0.6676, 0.0578], ["Ga", 0.3334, 0.0016, 0.0575], ["Ga", 0.168, 0.168, 0.0575], ["Ga", 0.3334, 0.5008, 0.0578], ["Ga", 0.4995, 0.8331, 0.0583], ["Ga", 0.5005, 0.3334, 0.0577], ["Ga", 0.668, 0.6673, 0.0583], ["Ga", 0.8337, 0.0002, 0.0586], ["Ga", 0.6674, 0.1677, 0.0586], ["Ga", 0.8338, 0.5007, 0.058], ["Ga", 0.0007, 0.8335, 0.0584], ["Ga", 0.0012, 0.3343, 0.0583], ["N", 0.0, 0.5, 0.0725], ["N", 0.1667, 0.8333, 0.0725], ["N", 0.0, 0.0, 0.0725], ["N", 0.1667, 0.3333, 0.0725], ["N", 0.3333, 0.6667, 0.0725], ["N", 0.3333, 0.1667, 0.0725], ["N", 0.5, 0.5, 0.0725], ["N", 0.6667, 0.8333, 0.0725], ["N", 0.5, 0.0, 0.0725], ["N", 0.6667, 0.3333, 0.0725], ["N", 0.8333, 0.6667, 0.0725], ["N", 0.8333, 0.1667, 0.0725], ["Ga", 0.0, 0.5, 0.1164], ["Ga", 0.1667, 0.8333, 0.1164], ["Ga", 0.0, 0.0, 0.1164], ["Ga", 0.1667, 0.3333, 0.1164], ["Ga", 0.3333, 0.6667, 0.1164], ["Ga", 0.3333, 0.1667, 0.1164], ["Ga", 0.5, 0.5, 0.1164], ["Ga", 0.6667, 0.8333, 0.1164], ["Ga", 0.5, 0.0, 0.1164], ["Ga", 0.6667, 0.3333, 0.1164], ["Ga", 0.8333, 0.6667, 0.1164], ["Ga", 0.8333, 0.1667, 0.1164], ["N", 0.1667, 0.6667, 0.1307], ["N", 0.3333, 1.0, 0.1307], ["N", 0.1667, 0.1667, 0.1307], ["N", 0.3333, 0.5, 0.1307], ["N", 0.5, 0.8333, 0.1307], ["N", 0.5, 0.3333, 0.1307], ["N", 0.6667, 0.6667, 0.1307], ["N", 0.8333, 1.0, 0.1307], ["N", 0.6667, 0.1667, 0.1307], ["N", 0.8333, 0.5, 0.1307], ["N", 0.0, 0.8333, 0.1307], ["N", 1.0, 0.3333, 0.1307], ["Ga", 0.1667, 0.6667, 0.1745], ["Ga", 0.3333, 1.0, 0.1745], ["Ga", 0.1667, 0.1667, 0.1745], ["Ga", 0.3333, 0.5, 0.1745], ["Ga", 0.5, 0.8333, 0.1745], ["Ga", 0.5, 0.3333, 0.1745], ["Ga", 0.6667, 0.6667, 0.1745], ["Ga", 0.8333, 1.0, 0.1745], ["Ga", 0.6667, 0.1667, 0.1745], ["Ga", 0.8333, 0.5, 0.1745], ["Ga", 0.0, 0.8333, 0.1745], ["Ga", 1.0, 0.3333, 0.1745], ["N", 0.0, 0.5, 0.1889], ["N", 0.1667, 0.8333, 0.1889], ["N", 0.0, 0.0, 0.1889], ["N", 0.1667, 0.3333, 0.1889], ["N", 0.3333, 0.6667, 0.1889], ["N", 0.3333, 0.1667, 0.1889], ["N", 0.5, 0.5, 0.1889], ["N", 0.6667, 0.8333, 0.1889], ["N", 0.5, 0.0, 0.1889], ["N", 0.6667, 0.3333, 0.1889], ["N", 0.8333, 0.6667, 0.1889], ["N", 0.8333, 0.1667, 0.1889], ["Ga", 0.0, 0.5, 0.2327], ["Ga", 0.1667, 0.8333, 0.2327], ["Ga", 0.0, 0.0, 0.2327], ["Ga", 0.1667, 0.3333, 0.2327], ["Ga", 0.3333, 0.6667, 0.2327], ["Ga", 0.3333, 0.1667, 0.2327], ["Ga", 0.5, 0.5, 0.2327], ["Ga", 0.6667, 0.8333, 0.2327], ["Ga", 0.5, 0.0, 0.2327], ["Ga", 0.6667, 0.3333, 0.2327], ["Ga", 0.8333, 0.6667, 0.2327], ["Ga", 0.8333, 0.1667, 0.2327], ["N", 0.1667, 0.6667, 0.247], ["N", 0.3333, 1.0, 0.247], ["N", 0.1667, 0.1667, 0.247], ["N", 0.3333, 0.5, 0.247], ["N", 0.5, 0.8333, 0.247], ["N", 0.5, 0.3333, 0.247], ["N", 0.6667, 0.6667, 0.247], ["N", 0.8333, 1.0, 0.247], ["N", 0.6667, 0.1667, 0.247], ["N", 0.8333, 0.5, 0.247], ["N", 0.0, 0.8333, 0.247], ["N", 1.0, 0.3333, 0.247], ["H", 0.3333, 1.0, 0.2699], ["H", 0.1667, 0.1667, 0.2699], ["H", 0.3333, 0.5, 0.2699], ["H", 0.5, 0.8333, 0.2699], ["H", 0.6667, 0.6667, 0.2699], ["H", 0.6667, 0.1667, 0.2699], ["H", 0.8333, 0.5, 0.2699], ["H", 0.0, 0.8333, 0.2699], ["H", 1.0, 0.3333, 0.2699], ["O", 0.4155, 0.1019, 0.8431], ["Zr", 0.5847, 0.6979, 0.9292], ["O", 0.0101, 0.5379, 0.9052], ["O", 0.8049, 0.7687, 0.7209], ["Zr", 0.1692, 0.5151, 0.931], ["O", 0.8748, 0.6848, 0.958], ["O", 0.6544, 0.8293, 0.9609], ["Zr", 0.9674, 0.2544, 0.7544], ["O", 0.3301, 0.654, 0.6694], ["O", 0.6038, 0.6488, 0.7694], ["O", 0.9109, 0.8424, 0.7778], ["O", 0.9636, 0.6102, 0.7847], ["Dy", 0.9907, 0.9444, 0.8176], ["O", 0.5246, 0.0222, 0.9606], ["Zr", 0.2306, 0.0721, 0.8748], ["O", 0.3963, 0.0037, 0.7878], ["O", 0.6482, 0.5221, 0.9139], ["Zr", 0.8188, 0.5022, 0.8195], ["O", 0.3539, 0.2253, 0.9569], ["O", 0.1515, 0.8195, 0.6705], ["O", 0.7804, 0.2179, 0.7781], ["O", 0.5272, 0.0844, 0.9038], ["Zr", 0.9386, 0.367, 0.8748], ["Zr", 0.8018, 0.1326, 0.8182], ["O", 0.0819, 0.049, 0.9033], ["O", 0.8637, 0.0907, 0.7241], ["O", 0.7643, 0.2912, 0.8387], ["Zr", 0.4438, 0.9205, 0.8233], ["O", 0.9661, 0.473, 0.6703], ["O", 0.9992, 0.9927, 0.96], ["O", 0.6439, 0.4625, 0.7206], ["Zr", 0.1097, 0.7215, 0.8725], ["O", 0.6779, 0.2038, 0.7174], ["O", 0.9836, 0.2657, 0.8421], ["O", 0.002, 0.5039, 0.9587], ["O", 0.4156, 0.0498, 0.724], ["Zr", 0.2832, 0.4867, 0.6974], ["O", 0.4158, 0.249, 0.8904], ["O", 0.9792, 0.1497, 0.793], ["O", 0.1294, 0.3066, 0.724], ["O", 0.8183, 0.6597, 0.6703], ["Dy", 0.3683, 0.8752, 0.928], ["O", 0.1746, 0.853, 0.9579], ["O", 0.761, 0.3318, 0.9011], ["O", 0.6585, 0.4381, 0.8547], ["O", 0.0829, 0.0188, 0.7179], ["O", 0.4549, 0.5555, 0.7238], ["Zr", 0.3605, 0.1729, 0.8053], ["Zr", 0.8474, 0.5197, 0.932], ["O", 0.9881, 0.9702, 0.6674], ["Zr", 0.9963, 0.8158, 0.698], ["O", 0.1197, 0.8944, 0.8491], ["Zr", 0.1647, 0.3296, 0.8156], ["Zr", 0.8213, 0.6669, 0.7597], ["O", 0.804, 0.1119, 0.902], ["O", 0.6903, 0.4896, 0.7855], ["O", 0.259, 0.4758, 0.8457], ["Zr", 0.0236, 0.1435, 0.6929], ["Zr", 0.1092, 0.5968, 0.7578], ["O", 0.6985, 0.3421, 0.9575], ["Zr", 0.4996, 0.2377, 0.6991], ["Dy", 0.3186, 0.8208, 0.7], ["O", 0.163, 0.8359, 0.7315], ["Zr", 0.5113, 0.7638, 0.7742], ["O", 0.838, 0.1673, 0.9606], ["Zr", 0.3848, 0.651, 0.8651], ["Zr", 0.8352, 0.4362, 0.7024], ["O", 0.0737, 0.3455, 0.9019], ["Zr", 0.7338, 0.6355, 0.8735], ["Zr", 0.6807, 0.0114, 0.6965], ["O", 0.2945, 0.7804, 0.8496], ["O", 0.4764, 0.497, 0.6688], ["O", 0.8208, 0.9699, 0.84], ["O", 0.849, 0.1381, 0.6689], ["O", 0.5106, 0.2453, 0.772], ["O", 0.5257, 0.8237, 0.9032], ["O", 0.613, 0.9701, 0.7906], ["O", 0.4763, 0.7512, 0.8214], ["O", 0.5539, 0.9076, 0.7338], ["Zr", 0.2403, 0.0401, 0.7425], ["O", 0.5861, 0.6835, 0.8661], ["O", 0.3799, 0.5216, 0.9103], ["Zr", 0.032, 0.8689, 0.9318], ["O", 0.9315, 0.627, 0.7239], ["O", 0.6186, 0.0332, 0.8499], ["O", 0.2548, 0.6741, 0.898], ["O", 0.1847, 0.052, 0.7846], ["O", 0.3663, 0.2608, 0.7284], ["Zr", 0.6402, 0.6398, 0.6947], ["Zr", 0.6844, 0.1659, 0.9352], ["O", 0.3248, 0.6792, 0.9571], ["O", 0.6585, 0.8261, 0.6741], ["O", 0.3582, 0.1605, 0.6685], ["O", 0.994, 0.5396, 0.8478], ["O", 0.9276, 0.7032, 0.8992], ["O", 0.5161, 0.5285, 0.9601], ["O", 0.7739, 0.8217, 0.9049], ["O", 0.1129, 0.4281, 0.7817], ["O", 0.8523, 0.6884, 0.8362], ["O", 0.9479, 0.4108, 0.7363], ["Dy", 0.9976, 0.1601, 0.9315], ["O", 0.1989, 0.169, 0.8373], ["Zr", 0.7097, 0.9324, 0.8786], ["Zr", 0.4327, 0.3756, 0.927], ["Zr", 0.5787, 0.0993, 0.7588], ["O", 0.2086, 0.9019, 0.9022], ["O", 0.6677, 0.3417, 0.6697], ["O", 0.5152, 0.9863, 0.6712], ["O", 0.3136, 0.7137, 0.773], ["Zr", 0.5015, 0.4303, 0.7578], ["O", 0.1618, 0.3501, 0.9573], ["Zr", 0.5882, 0.2275, 0.87], ["O", 0.3519, 0.3533, 0.7926], ["O", 0.1633, 0.3166, 0.6677], ["O", 0.2154, 0.6041, 0.7195]]}, "structure_after_r2scan": {"lattice_angstrom": [[9.567, 5.524, 0.0], [-9.567, 5.524, 0.0], [0.0, 0.0, 44.642]], "sites_fractional": [["Ga", 0.9949, 0.4944, 0.63], ["Ga", 0.1611, 0.8269, 0.6286], ["Ga", 0.9948, 0.9908, 0.6263], ["Ga", 0.1644, 0.3286, 0.6263], ["Ga", 0.33, 0.6614, 0.6285], ["Ga", 0.3322, 0.1615, 0.6284], ["Ga", 0.4923, 0.4935, 0.6279], ["Ga", 0.6625, 0.829, 0.6303], ["Ga", 0.4978, 0.9958, 0.6294], ["Ga", 0.665, 0.3326, 0.6287], ["Ga", 0.8282, 0.6611, 0.6285], ["Ga", 0.8328, 0.1623, 0.6276], ["N", 0.1621, 0.6605, 0.6148], ["N", 0.3308, 0.9931, 0.6146], ["N", 0.1645, 0.1602, 0.6139], ["N", 0.3289, 0.4961, 0.6131], ["N", 0.4979, 0.8294, 0.6148], ["N", 0.4977, 0.3301, 0.6139], ["N", 0.6617, 0.6634, 0.6148], ["N", 0.8277, 0.9929, 0.6137], ["N", 0.6647, 0.1639, 0.6152], ["N", 0.8309, 0.4972, 0.6141], ["N", 0.9956, 0.8253, 0.6134], ["N", 0.9971, 0.3299, 0.614], ["Ga", 0.1658, 0.6656, 0.5709], ["Ga", 0.3332, 0.9989, 0.5707], ["Ga", 0.167, 0.166, 0.5702], ["Ga", 0.3331, 0.5001, 0.5699], ["Ga", 0.5001, 0.833, 0.5709], ["Ga", 0.5, 0.3332, 0.5704], ["Ga", 0.6663, 0.6669, 0.5709], ["Ga", 0.8319, 0.9986, 0.5702], ["Ga", 0.6661, 0.1664, 0.5709], ["Ga", 0.8333, 0.4999, 0.5706], ["Ga", 0.9995, 0.8318, 0.5701], ["Ga", 0.9995, 0.3335, 0.5703], ["N", 0.0, 0.5, 0.556], ["N", 0.1667, 0.8333, 0.556], ["N", 0.0, 0.0, 0.556], ["N", 0.1667, 0.3333, 0.556], ["N", 0.3333, 0.6667, 0.556], ["N", 0.3333, 0.1667, 0.556], ["N", 0.5, 0.5, 0.556], ["N", 0.6667, 0.8333, 0.556], ["N", 0.5, 0.0, 0.556], ["N", 0.6667, 0.3333, 0.556], ["N", 0.8333, 0.6667, 0.556], ["N", 0.8333, 0.1667, 0.556], ["Ga", 0.0, 0.5, 0.5121], ["Ga", 0.1667, 0.8333, 0.5121], ["Ga", 0.0, 0.0, 0.5121], ["Ga", 0.1667, 0.3333, 0.5121], ["Ga", 0.3333, 0.6667, 0.5121], ["Ga", 0.3333, 0.1667, 0.5121], ["Ga", 0.5, 0.5, 0.5121], ["Ga", 0.6667, 0.8333, 0.5121], ["Ga", 0.5, 0.0, 0.5121], ["Ga", 0.6667, 0.3333, 0.5121], ["Ga", 0.8333, 0.6667, 0.5121], ["Ga", 0.8333, 0.1667, 0.5121], ["N", 0.1667, 0.6667, 0.4978], ["N", 0.3333, 1.0, 0.4978], ["N", 0.1667, 0.1667, 0.4978], ["N", 0.3333, 0.5, 0.4978], ["N", 0.5, 0.8333, 0.4978], ["N", 0.5, 0.3333, 0.4978], ["N", 0.6667, 0.6667, 0.4978], ["N", 0.8333, 1.0, 0.4978], ["N", 0.6667, 0.1667, 0.4978], ["N", 0.8333, 0.5, 0.4978], ["N", 0.0, 0.8333, 0.4978], ["N", 1.0, 0.3333, 0.4978], ["Ga", 0.1667, 0.6667, 0.454], ["Ga", 0.3333, 1.0, 0.454], ["Ga", 0.1667, 0.1667, 0.454], ["Ga", 0.3333, 0.5, 0.454], ["Ga", 0.5, 0.8333, 0.454], ["Ga", 0.5, 0.3333, 0.454], ["Ga", 0.6667, 0.6667, 0.454], ["Ga", 0.8333, 1.0, 0.454], ["Ga", 0.6667, 0.1667, 0.454], ["Ga", 0.8333, 0.5, 0.454], ["Ga", 0.0, 0.8333, 0.454], ["Ga", 1.0, 0.3333, 0.454], ["N", 0.0, 0.5, 0.4396], ["N", 0.1667, 0.8333, 0.4396], ["N", 0.0, 0.0, 0.4396], ["N", 0.1667, 0.3333, 0.4396], ["N", 0.3333, 0.6667, 0.4396], ["N", 0.3333, 0.1667, 0.4396], ["N", 0.5, 0.5, 0.4396], ["N", 0.6667, 0.8333, 0.4396], ["N", 0.5, 0.0, 0.4396], ["N", 0.6667, 0.3333, 0.4396], ["N", 0.8333, 0.6667, 0.4396], ["N", 0.8333, 0.1667, 0.4396], ["Ga", 0.0, 0.5, 0.3958], ["Ga", 0.1667, 0.8333, 0.3958], ["Ga", 0.0, 0.0, 0.3958], ["Ga", 0.1667, 0.3333, 0.3958], ["Ga", 0.3333, 0.6667, 0.3958], ["Ga", 0.3333, 0.1667, 0.3958], ["Ga", 0.5, 0.5, 0.3958], ["Ga", 0.6667, 0.8333, 0.3958], ["Ga", 0.5, 0.0, 0.3958], ["Ga", 0.6667, 0.3333, 0.3958], ["Ga", 0.8333, 0.6667, 0.3958], ["Ga", 0.8333, 0.1667, 0.3958], ["N", 0.1667, 0.6667, 0.3814], ["N", 0.3333, 1.0, 0.3814], ["N", 0.1667, 0.1667, 0.3814], ["N", 0.3333, 0.5, 0.3814], ["N", 0.5, 0.8333, 0.3814], ["N", 0.5, 0.3333, 0.3814], ["N", 0.6667, 0.6667, 0.3814], ["N", 0.8333, 1.0, 0.3814], ["N", 0.6667, 0.1667, 0.3814], ["N", 0.8333, 0.5, 0.3814], ["N", 0.0, 0.8333, 0.3814], ["N", 1.0, 0.3333, 0.3814], ["H", 0.3333, 1.0, 0.3586], ["H", 0.1667, 0.1667, 0.3586], ["H", 0.3333, 0.5, 0.3586], ["H", 0.5, 0.8333, 0.3586], ["H", 0.6667, 0.6667, 0.3586], ["H", 0.6667, 0.1667, 0.3586], ["H", 0.8333, 0.5, 0.3586], ["H", 0.0, 0.8333, 0.3586], ["H", 1.0, 0.3333, 0.3586], ["Ga", 0.0034, 0.5036, 0.0004], ["Ga", 0.1705, 0.8388, 0.9995], ["Ga", 0.0023, 0.0023, 0.0014], ["Ga", 0.1705, 0.3391, 0.9989], ["Ga", 0.3363, 0.6722, 0.9988], ["Ga", 0.338, 0.1765, 0.9972], ["Ga", 0.5054, 0.5074, 0.001], ["Ga", 0.6688, 0.8376, 0.0012], ["Ga", 0.5047, 0.0053, 0.0017], ["Ga", 0.6718, 0.338, 0.0001], ["Ga", 0.8404, 0.6738, 1.0], ["Ga", 0.8377, 0.1704, 0.0018], ["N", 0.1698, 0.6719, 0.014], ["N", 0.3369, 0.0085, 0.0132], ["N", 0.1705, 0.1722, 0.0135], ["N", 0.3362, 0.5054, 0.0139], ["N", 0.5006, 0.8363, 0.0149], ["N", 0.5055, 0.3388, 0.0138], ["N", 0.6739, 0.6722, 0.0147], ["N", 0.8361, 0.003, 0.0151], ["N", 0.6714, 0.1726, 0.0151], ["N", 0.8369, 0.505, 0.0141], ["N", 0.0049, 0.8375, 0.0149], ["N", 0.0044, 0.338, 0.0147], ["Ga", 0.1674, 0.6676, 0.0578], ["Ga", 0.3333, 0.0016, 0.0574], ["Ga", 0.1678, 0.168, 0.0575], ["Ga", 0.3332, 0.5007, 0.0577], ["Ga", 0.4994, 0.8331, 0.0583], ["Ga", 0.5005, 0.3335, 0.0577], ["Ga", 0.668, 0.6673, 0.0582], ["Ga", 0.8336, 0.0002, 0.0585], ["Ga", 0.6673, 0.1677, 0.0585], ["Ga", 0.8337, 0.5007, 0.058], ["Ga", 0.0006, 0.8335, 0.0583], ["Ga", 0.0011, 0.3342, 0.0582], ["N", 0.0, 0.5, 0.0725], ["N", 0.1667, 0.8333, 0.0725], ["N", 0.0, 0.0, 0.0725], ["N", 0.1667, 0.3333, 0.0725], ["N", 0.3333, 0.6667, 0.0725], ["N", 0.3333, 0.1667, 0.0725], ["N", 0.5, 0.5, 0.0725], ["N", 0.6667, 0.8333, 0.0725], ["N", 0.5, 0.0, 0.0725], ["N", 0.6667, 0.3333, 0.0725], ["N", 0.8333, 0.6667, 0.0725], ["N", 0.8333, 0.1667, 0.0725], ["Ga", 0.0, 0.5, 0.1164], ["Ga", 0.1667, 0.8333, 0.1164], ["Ga", 0.0, 0.0, 0.1164], ["Ga", 0.1667, 0.3333, 0.1164], ["Ga", 0.3333, 0.6667, 0.1164], ["Ga", 0.3333, 0.1667, 0.1164], ["Ga", 0.5, 0.5, 0.1164], ["Ga", 0.6667, 0.8333, 0.1164], ["Ga", 0.5, 0.0, 0.1164], ["Ga", 0.6667, 0.3333, 0.1164], ["Ga", 0.8333, 0.6667, 0.1164], ["Ga", 0.8333, 0.1667, 0.1164], ["N", 0.1667, 0.6667, 0.1307], ["N", 0.3333, 1.0, 0.1307], ["N", 0.1667, 0.1667, 0.1307], ["N", 0.3333, 0.5, 0.1307], ["N", 0.5, 0.8333, 0.1307], ["N", 0.5, 0.3333, 0.1307], ["N", 0.6667, 0.6667, 0.1307], ["N", 0.8333, 1.0, 0.1307], ["N", 0.6667, 0.1667, 0.1307], ["N", 0.8333, 0.5, 0.1307], ["N", 0.0, 0.8333, 0.1307], ["N", 1.0, 0.3333, 0.1307], ["Ga", 0.1667, 0.6667, 0.1745], ["Ga", 0.3333, 1.0, 0.1745], ["Ga", 0.1667, 0.1667, 0.1745], ["Ga", 0.3333, 0.5, 0.1745], ["Ga", 0.5, 0.8333, 0.1745], ["Ga", 0.5, 0.3333, 0.1745], ["Ga", 0.6667, 0.6667, 0.1745], ["Ga", 0.8333, 1.0, 0.1745], ["Ga", 0.6667, 0.1667, 0.1745], ["Ga", 0.8333, 0.5, 0.1745], ["Ga", 0.0, 0.8333, 0.1745], ["Ga", 1.0, 0.3333, 0.1745], ["N", 0.0, 0.5, 0.1889], ["N", 0.1667, 0.8333, 0.1889], ["N", 0.0, 0.0, 0.1889], ["N", 0.1667, 0.3333, 0.1889], ["N", 0.3333, 0.6667, 0.1889], ["N", 0.3333, 0.1667, 0.1889], ["N", 0.5, 0.5, 0.1889], ["N", 0.6667, 0.8333, 0.1889], ["N", 0.5, 0.0, 0.1889], ["N", 0.6667, 0.3333, 0.1889], ["N", 0.8333, 0.6667, 0.1889], ["N", 0.8333, 0.1667, 0.1889], ["Ga", 0.0, 0.5, 0.2327], ["Ga", 0.1667, 0.8333, 0.2327], ["Ga", 0.0, 0.0, 0.2327], ["Ga", 0.1667, 0.3333, 0.2327], ["Ga", 0.3333, 0.6667, 0.2327], ["Ga", 0.3333, 0.1667, 0.2327], ["Ga", 0.5, 0.5, 0.2327], ["Ga", 0.6667, 0.8333, 0.2327], ["Ga", 0.5, 0.0, 0.2327], ["Ga", 0.6667, 0.3333, 0.2327], ["Ga", 0.8333, 0.6667, 0.2327], ["Ga", 0.8333, 0.1667, 0.2327], ["N", 0.1667, 0.6667, 0.247], ["N", 0.3333, 1.0, 0.247], ["N", 0.1667, 0.1667, 0.247], ["N", 0.3333, 0.5, 0.247], ["N", 0.5, 0.8333, 0.247], ["N", 0.5, 0.3333, 0.247], ["N", 0.6667, 0.6667, 0.247], ["N", 0.8333, 1.0, 0.247], ["N", 0.6667, 0.1667, 0.247], ["N", 0.8333, 0.5, 0.247], ["N", 0.0, 0.8333, 0.247], ["N", 1.0, 0.3333, 0.247], ["H", 0.3333, 1.0, 0.2699], ["H", 0.1667, 0.1667, 0.2699], ["H", 0.3333, 0.5, 0.2699], ["H", 0.5, 0.8333, 0.2699], ["H", 0.6667, 0.6667, 0.2699], ["H", 0.6667, 0.1667, 0.2699], ["H", 0.8333, 0.5, 0.2699], ["H", 0.0, 0.8333, 0.2699], ["H", 1.0, 0.3333, 0.2699], ["O", 0.4125, 0.0976, 0.8436], ["Zr", 0.5837, 0.6955, 0.929], ["O", 0.0086, 0.5339, 0.9051], ["O", 0.8012, 0.7693, 0.7212], ["Zr", 0.1686, 0.5132, 0.9308], ["O", 0.8744, 0.6831, 0.9581], ["O", 0.6541, 0.8262, 0.9609], ["Zr", 0.96, 0.248, 0.7546], ["O", 0.3227, 0.6535, 0.6697], ["O", 0.603, 0.6452, 0.7696], ["O", 0.9104, 0.8362, 0.7776], ["O", 0.9607, 0.6045, 0.7847], ["Dy", 0.9867, 0.9388, 0.8176], ["O", 0.5238, 0.0201, 0.9606], ["Zr", 0.2298, 0.0671, 0.8748], ["O", 0.3956, 0.003, 0.7886], ["O", 0.6455, 0.5218, 0.9141], ["Zr", 0.8159, 0.499, 0.8197], ["O", 0.3539, 0.222, 0.9568], ["O", 0.1452, 0.8181, 0.67], ["O", 0.7755, 0.2134, 0.7784], ["O", 0.5266, 0.0823, 0.9038], ["Zr", 0.9355, 0.3615, 0.8751], ["Zr", 0.7971, 0.1281, 0.8184], ["O", 0.0819, 0.0463, 0.9034], ["O", 0.8578, 0.0897, 0.7239], ["O", 0.7599, 0.287, 0.8389], ["Zr", 0.4413, 0.9145, 0.8234], ["O", 0.9648, 0.4717, 0.6706], ["O", 0.9991, 0.9916, 0.9601], ["O", 0.6411, 0.4632, 0.7211], ["Zr", 0.108, 0.7172, 0.8723], ["O", 0.6728, 0.2035, 0.7177], ["O", 0.9796, 0.2621, 0.8421], ["O", 0.002, 0.5031, 0.9588], ["O", 0.4107, 0.0489, 0.7243], ["Zr", 0.2784, 0.4889, 0.6983], ["O", 0.4144, 0.2473, 0.8904], ["O", 0.9746, 0.1443, 0.7932], ["O", 0.1226, 0.308, 0.724], ["O", 0.8144, 0.6636, 0.6701], ["Dy", 0.3676, 0.8729, 0.9278], ["O", 0.1749, 0.8532, 0.9579], ["O", 0.7584, 0.3309, 0.9014], ["O", 0.6582, 0.4373, 0.855], ["O", 0.076, 0.0249, 0.7181], ["O", 0.4517, 0.5586, 0.7243], ["Zr", 0.3565, 0.1665, 0.8055], ["Zr", 0.8477, 0.5179, 0.9321], ["O", 0.987, 0.9746, 0.6673], ["Zr", 0.9923, 0.82, 0.6982], ["O", 0.1175, 0.8896, 0.849], ["Zr", 0.1611, 0.3215, 0.8163], ["Zr", 0.8185, 0.6612, 0.7593], ["O", 0.8051, 0.114, 0.9016], ["O", 0.6876, 0.4848, 0.7858], ["O", 0.2562, 0.4711, 0.8458], ["Zr", 0.0188, 0.1467, 0.6924], ["Zr", 0.1093, 0.5863, 0.7604], ["O", 0.6985, 0.3407, 0.9578], ["Zr", 0.4986, 0.2383, 0.6993], ["Dy", 0.3091, 0.8212, 0.6999], ["O", 0.1551, 0.8451, 0.7293], ["Zr", 0.5106, 0.761, 0.7741], ["O", 0.8368, 0.1649, 0.9604], ["Zr", 0.3835, 0.6467, 0.865], ["Zr", 0.8349, 0.4359, 0.7028], ["O", 0.0732, 0.3434, 0.9019], ["Zr", 0.7336, 0.6348, 0.8737], ["Zr", 0.6744, 0.0071, 0.6964], ["O", 0.2901, 0.7721, 0.8489], ["O", 0.4754, 0.4995, 0.6689], ["O", 0.8187, 0.9667, 0.8402], ["O", 0.8423, 0.1372, 0.6688], ["O", 0.5038, 0.242, 0.7714], ["O", 0.5245, 0.8214, 0.9033], ["O", 0.6091, 0.9661, 0.7906], ["O", 0.4777, 0.7476, 0.8218], ["O", 0.5498, 0.9063, 0.734], ["Zr", 0.2355, 0.0469, 0.7418], ["O", 0.5846, 0.6804, 0.8669], ["O", 0.3774, 0.5195, 0.9105], ["Zr", 0.0319, 0.8677, 0.9318], ["O", 0.9272, 0.6269, 0.7231], ["O", 0.6158, 0.028, 0.8499], ["O", 0.2537, 0.6723, 0.8979], ["O", 0.181, 0.0479, 0.7845], ["O", 0.363, 0.2639, 0.7279], ["Zr", 0.6367, 0.6393, 0.6952], ["Zr", 0.683, 0.1643, 0.9353], ["O", 0.3235, 0.6775, 0.9572], ["O", 0.6551, 0.826, 0.6739], ["O", 0.3581, 0.1606, 0.6687], ["O", 0.9902, 0.5351, 0.8481], ["O", 0.9259, 0.6997, 0.8994], ["O", 0.5136, 0.5254, 0.9602], ["O", 0.7741, 0.8219, 0.905], ["O", 0.1101, 0.4215, 0.7824], ["O", 0.8502, 0.6866, 0.836], ["O", 0.9439, 0.408, 0.7373], ["Dy", 0.9964, 0.1575, 0.9311], ["O", 0.1956, 0.1629, 0.8374], ["Zr", 0.7082, 0.9314, 0.8787], ["Zr", 0.4299, 0.3733, 0.9271], ["Zr", 0.573, 0.0962, 0.7587], ["O", 0.2072, 0.8982, 0.9021], ["O", 0.6664, 0.3441, 0.67], ["O", 0.5097, 0.9853, 0.6714], ["O", 0.3129, 0.7128, 0.7747], ["Zr", 0.4984, 0.4277, 0.7584], ["O", 0.1599, 0.3469, 0.9573], ["Zr", 0.5853, 0.2269, 0.8702], ["O", 0.3471, 0.3478, 0.7928], ["O", 0.1614, 0.3198, 0.6678], ["O", 0.2123, 0.607, 0.7208]]}, "definitions": "The barrier for holes is the channel's valence edge less the insulator's, and that for electrons is the insulator's conduction edge less the channel's. By our own rule, the glass's valence edge passes over one filled level for every 20 anions, which in oxides usually puts it 0.2 to 0.7 eV under the highest, and with nitrogen can put it further. Its conduction edge passes over up to as many empty levels that are spread over fewer than ten atoms.", "run_times": ["r²SCAN and HSE06 on the channel's crystal in our DFT code (4 atoms): 11 s on 16 vCPUs (Intel Xeon).", "melt, quench and vibrations of the glass with PET-MAD, 6 runs (103 atoms): 957 to 1,817 s each on 4 vCPUs (AMD EPYC, Intel Xeon).", "r²SCAN relaxation of the glass in our DFT code, 6 runs (103 atoms): 109 to 394 s each on 16 vCPUs (AMD EPYC, Intel Xeon).", "levels of the glass in our DFT code, once with HSE06 and twice with dielectric-dependent PBE0, 6 runs (103 atoms): 258 to 409 s each on 16 vCPUs (AMD EPYC, Intel Xeon).", "melt and quench of the insulator on the channel with PET-MAD, 10 runs (283 atoms): 874 to 2,782 s each on 16 vCPUs (AMD EPYC, Intel Xeon).", "r²SCAN relaxation of the stack in our DFT code, 10 runs (373 atoms): 318 to 993 s each on 16 vCPUs (AMD EPYC, Intel Xeon)."]}